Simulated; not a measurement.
{"formula": "Ti8Nb2Ir", "space_group": "C2/m", "property": "altermagnetism and spin splitting", "method": {"name": "r²SCAN", "program": "dft", "known_error": "Its classing of a given order agreed with a second analysis for all 137 antiferromagnets in our tests, so it is as sure as the calculated order and structure."}, "notes": ["The values leave out spin–orbit coupling.", "The remaining notes are on the crystal's structure and ground state.", "r²SCAN can give a metal moments that are too large, or that the real one lacks, and can choose the wrong order."], "structure": {"cell": {"a": 15.331, "b": 4.504, "c": 5.372, "beta": 90.56}, "sites": [["Ti", "4i", 0.0817, 0, 0.5825], ["Ti", "4i", 0.1698, 0, 0.0989], ["Ti", "4i", 0.356, 0, 0.1922], ["Ti", "4i", 0.4563, 0, 0.727], ["Nb", "4i", 0.2684, 0, 0.6461], ["Ir", "2a", 0, 0, 0]], "relaxed_in": "r²SCAN", "starting_structure": "a calculated one from the Alexandria database"}, "values": {"is_altermagnet": false, "largest_spin_moment_within_a_sphere_μB": 0.66}, "ground_state": {"method": "r²SCAN", "program": "dft", "energy_above_hull_meV_per_atom": 22, "magnetic_order": "antiferromagnetic"}, "notes_on_the_results": {"notes": ["In the calculated order, spins are parallel out to 4.89 Å, and opposed in all of the Ti3–Ti3 pairs at 5.17 Å and in all at 5.37 Å. That leaves out the Ti atoms with smaller moments. An element's sites are numbered as they come in the structure. The real crystal's pattern can be another.", "It isn't an altermagnet, since a translation takes one spin's atoms to the other's, which makes the two spins' bands the same at every k-point. None of the orders that were searched is one."]}}